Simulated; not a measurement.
{"series": "On surfaces of AlF₃, a metal atom takes 2 acnac in exchange for the surface's halide", "what_changes": "the face or the site", "about": "These values are gathered from the members' own records, and the series may have further members that aren't given here. A pair of members is compared in the methods that have both. The methods disagree on it if two put it in opposite orders, each by more than any stated margin, and it's otherwise too close to tell if one is within that margin. Signs are counted likewise. A percentage is null where the mean size is within the margin. Agreement between methods doesn't show that they're right.", "quantities": [{"quantity": "the energy to take up the last ligand from its acid, in eV", "methods_and_checks": ["A model of a step in thermal atomic layer etching. Materials and reagents are varied systematically, so this pair needn't be a known or workable etch. Each value is the energy of its equation's right side less the left, so a large positive one is a very unfavourable step. What isn't in square brackets is a gas. Each gas is the one written molecule, though some would condense or form dimers, as those of Al and Ga do strongly. Plane-wave PAW DFT, with no zero-point terms. Learned potentials proposed the structures, r²SCAN+rVV10 converged them, and any other method is a single point on those. RPBE has no dispersion term, so can put a state that dispersion binds, as it does a large adsorbed molecule, far too high. This sort missed our check against the temperatures at which chlorosilanes and TiCl₄ begin to etch fluoride powders, which tests only an order. Over 17 cases, the energy of an atom's whole removal from one flat face in r²SCAN+rVV10 put 28 of 38 like pairs (74%) in the measured order, where the mark was 75% and chance gives 50%. Those cases rest on seven slabs, and no other ligand or sort of surface was tested. With two or more ligands on the atom, one search alone can miss a far lower form. "], "members": [{"member": "α-AlF₃(01-12) at its fivefold site", "note": "[Al with 1 acnac] + Hacnac → [Al with 2 acnac] + HF. acnac is 4-iminopent-2-en-2-olate. By a learned potential, the surface with 2 acnac on its Al atom and 2 F fewer is metastable by about 1.3 eV.", "r²SCAN+rVV10": 0.44, "HSE06-D3(BJ)": 0.52, "rev-vdW-DF2": 0.51, "RPBE": 1.84, "ωB97M-V": 0.28}, {"member": "α-AlF₃(01-12) at its sixfold site", "note": "[Al with 1 acnac] + Hacnac → [Al with 2 acnac] + HF. acnac is 4-iminopent-2-en-2-olate. By a learned potential, the surface with 2 acnac on its Al atom and 2 F fewer is metastable by about 0.7 eV.", "r²SCAN+rVV10": -0.05, "HSE06-D3(BJ)": 0.0, "rev-vdW-DF2": 0.03, "RPBE": 1.28, "ωB97M-V": -0.18}, {"member": "α-AlF₃(01-12) with one added AlF₃ unit", "note": "[Al with 1 acnac] + Hacnac → [Al with 2 acnac] + HF. acnac is 4-iminopent-2-en-2-olate.", "r²SCAN+rVV10": -0.62, "HSE06-D3(BJ)": -0.71, "rev-vdW-DF2": -0.62, "ωB97M-V": -0.54}]}, {"quantity": "the energy for the atom to leave with its ligands, in eV", "methods_and_checks": ["A model of a step in thermal atomic layer etching. Materials and reagents are varied systematically, so this pair needn't be a known or workable etch. Each value is the energy of its equation's right side less the left, so a large positive one is a very unfavourable step. What isn't in square brackets is a gas. Each gas is the one written molecule, though some would condense or form dimers, as those of Al and Ga do strongly. Plane-wave PAW DFT, with no zero-point terms. Learned potentials proposed the structures, r²SCAN+rVV10 converged them, and any other method is a single point on those. RPBE has no dispersion term, so can put a state that dispersion binds, as it does a large adsorbed molecule, far too high. This sort missed our check against the temperatures at which chlorosilanes and TiCl₄ begin to etch fluoride powders, which tests only an order. Over 17 cases, the energy of an atom's whole removal from one flat face in r²SCAN+rVV10 put 28 of 38 like pairs (74%) in the measured order, where the mark was 75% and chance gives 50%. Those cases rest on seven slabs, and no other ligand or sort of surface was tested. With two or more ligands on the atom, one search alone can miss a far lower form. "], "members": [{"member": "α-AlF₃(01-12) at its fivefold site", "note": "[Al with 2 acnac] → [vacancy] + AlF(acnac)₂. By a learned potential, the surface with 2 acnac on its Al atom and 2 F fewer is metastable by about 1.3 eV. In r²SCAN+rVV10 the vacancy can heal by 0.7 eV.", "r²SCAN+rVV10": 5.42, "HSE06-D3(BJ)": 4.81, "rev-vdW-DF2": 4.42, "RPBE": 0.91, "ωB97M-V": 5.42}, {"member": "α-AlF₃(01-12) at its sixfold site", "note": "[Al with 2 acnac] → [vacancy] + AlF(acnac)₂. By a learned potential, the surface with 2 acnac on its Al atom and 2 F fewer is metastable by about 0.7 eV. In r²SCAN+rVV10 the vacancy can heal by 0.8 eV.", "r²SCAN+rVV10": 5.94, "HSE06-D3(BJ)": 5.36, "rev-vdW-DF2": 4.91, "RPBE": 1.48, "ωB97M-V": 5.91}, {"member": "α-AlF₃(01-12) with one added AlF₃ unit", "note": "[Al with 2 acnac] → [vacancy] + AlF(acnac)₂.", "r²SCAN+rVV10": 4.01, "HSE06-D3(BJ)": 3.76, "rev-vdW-DF2": 3.42, "RPBE": 1.32, "ωB97M-V": 3.96}], "agreement": {"margin": 0.03, "all methods but RPBE": {"on_each_member's_sign": {"agree": 3, "disagree": 0}, "on_each_pair's_order": {"agree": 3, "disagree": 0}}, "all methods": {"on_each_member's_sign": {"agree": 3, "disagree": 0}, "on_each_pair's_order": {"agree": 2, "disagree": 1}}, "HSE06-D3(BJ) against r²SCAN+rVV10": {"on_each_member's_sign": {"agree": 3, "disagree": 0}, "on_each_pair's_order": {"agree": 3, "disagree": 0}, "mean_difference": -0.48, "mean_absolute_difference_as_percent_of_the_mean_size": 9.4, "mean_absolute_difference_in_changes_between_members_as_percent_of_their_mean_size": 18.7}, "rev-vdW-DF2 against r²SCAN+rVV10": {"on_each_member's_sign": {"agree": 3, "disagree": 0}, "on_each_pair's_order": {"agree": 3, "disagree": 0}, "mean_difference": -0.873, "mean_absolute_difference_as_percent_of_the_mean_size": 17.0, "mean_absolute_difference_in_changes_between_members_as_percent_of_their_mean_size": 22.8}, "ωB97M-V against r²SCAN+rVV10": {"on_each_member's_sign": {"agree": 3, "disagree": 0}, "on_each_pair's_order": {"agree": 3, "disagree": 0}, "mean_difference": -0.0267, "mean_absolute_difference_as_percent_of_the_mean_size": 0.5, "mean_absolute_difference_in_changes_between_members_as_percent_of_their_mean_size": 2.6}, "RPBE against r²SCAN+rVV10": {"on_each_member's_sign": {"agree": 3, "disagree": 0}, "on_each_pair's_order": {"agree": 2, "disagree": 1}, "mean_difference": -3.89, "mean_absolute_difference_as_percent_of_the_mean_size": 75.9, "mean_absolute_difference_in_changes_between_members_as_percent_of_their_mean_size": 94.3}}}, {"quantity": "the energy of the whole removal from this site, in eV", "methods_and_checks": ["A model of a step in thermal atomic layer etching. Materials and reagents are varied systematically, so this pair needn't be a known or workable etch. Each value is the energy of its equation's right side less the left, so a large positive one is a very unfavourable step. What isn't in square brackets is a gas. Each gas is the one written molecule, though some would condense or form dimers, as those of Al and Ga do strongly. Plane-wave PAW DFT, with no zero-point terms. Learned potentials proposed the structures, r²SCAN+rVV10 converged them, and any other method is a single point on those. RPBE has no dispersion term, so can put a state that dispersion binds, as it does a large adsorbed molecule, far too high. This sort missed our check against the temperatures at which chlorosilanes and TiCl₄ begin to etch fluoride powders, which tests only an order. Over 17 cases, the energy of an atom's whole removal from one flat face in r²SCAN+rVV10 put 28 of 38 like pairs (74%) in the measured order, where the mark was 75% and chance gives 50%. Those cases rest on seven slabs, and no other ligand or sort of surface was tested. With two or more ligands on the atom, one search alone can miss a far lower form. "], "members": [{"member": "α-AlF₃(01-12) at its fivefold site", "note": "[surface] + 2 Hacnac → [vacancy] + AlF(acnac)₂ + 2 HF. In r²SCAN+rVV10 the vacancy can heal by 0.7 eV.", "r²SCAN+rVV10": 4.79, "HSE06-D3(BJ)": 4.33, "rev-vdW-DF2": 4.07, "RPBE": 2.93, "ωB97M-V": 4.57}, {"member": "α-AlF₃(01-12) at its sixfold site", "note": "[surface] + 2 Hacnac → [vacancy] + AlF(acnac)₂ + 2 HF. In r²SCAN+rVV10 the vacancy can heal by 0.8 eV.", "r²SCAN+rVV10": 4.86, "HSE06-D3(BJ)": 4.39, "rev-vdW-DF2": 4.12, "RPBE": 3.02, "ωB97M-V": 4.63}, {"member": "α-AlF₃(01-12) with one added AlF₃ unit", "note": "[surface] + 2 Hacnac → [vacancy] + AlF(acnac)₂ + 2 HF.", "r²SCAN+rVV10": 2.61, "HSE06-D3(BJ)": 2.29, "rev-vdW-DF2": 2.16, "RPBE": 1.51, "ωB97M-V": 2.42}], "agreement": {"margin": 0.03, "all methods but RPBE": {"on_each_member's_sign": {"agree": 3, "disagree": 0}, "on_each_pair's_order": {"agree": 3, "disagree": 0}}, "all methods": {"on_each_member's_sign": {"agree": 3, "disagree": 0}, "on_each_pair's_order": {"agree": 3, "disagree": 0}}, "HSE06-D3(BJ) against r²SCAN+rVV10": {"on_each_member's_sign": {"agree": 3, "disagree": 0}, "on_each_pair's_order": {"agree": 3, "disagree": 0}, "mean_difference": -0.417, "mean_absolute_difference_as_percent_of_the_mean_size": 10.2, "mean_absolute_difference_in_changes_between_members_as_percent_of_their_mean_size": 6.7}, "rev-vdW-DF2 against r²SCAN+rVV10": {"on_each_member's_sign": {"agree": 3, "disagree": 0}, "on_each_pair's_order": {"agree": 3, "disagree": 0}, "mean_difference": -0.637, "mean_absolute_difference_as_percent_of_the_mean_size": 15.6, "mean_absolute_difference_in_changes_between_members_as_percent_of_their_mean_size": 12.9}, "ωB97M-V against r²SCAN+rVV10": {"on_each_member's_sign": {"agree": 3, "disagree": 0}, "on_each_pair's_order": {"agree": 3, "disagree": 0}, "mean_difference": -0.213, "mean_absolute_difference_as_percent_of_the_mean_size": 5.2, "mean_absolute_difference_in_changes_between_members_as_percent_of_their_mean_size": 1.8}, "RPBE against r²SCAN+rVV10": {"on_each_member's_sign": {"agree": 3, "disagree": 0}, "on_each_pair's_order": {"agree": 3, "disagree": 0}, "mean_difference": -1.6, "mean_absolute_difference_as_percent_of_the_mean_size": 39.2, "mean_absolute_difference_in_changes_between_members_as_percent_of_their_mean_size": 33.8}}}]}